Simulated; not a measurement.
{"formula": "BaCuScS3", "space_group": "Cmcm", "property": "point defect", "of": {"defect": "La on Ba's site"}, "method": {"name": "HSE06 supercell at one k-point, with the atoms held where r²SCAN left them after a search in PBEsol, and corrected for its size", "program": "VASP 6.6.1, with our DFT code for the band gap and the permittivities, and pydefect 0.10.1 for the correction", "known_error": "Twenty donors' levels were 0.13 eV from measured ones on average, but the eight deeper than 0.1 eV were 0.3 off and the worst 1.2."}, "notes": ["Charges from +1 to −1 were calculated, in a supercell of 60 atoms whose images lie 9.8 Å apart. There, at one mean-value k-point, away from Γ, VASP relaxed ten defect structures with PBEsol, and then, with r²SCAN, the best at each charge that the defect held. A relaxation stops, often at its first step in the second functional, once it is predicted to gain under 4 meV more in the first or 8 meV in the second, and that gain is counted. One that runs out of steps may have up to 50 meV left. The size correction (after Kumagai and Oba) uses a static permittivity of 13.6 to 19.8 by axis.", "Only the nearest neighbours are listed, so longer bonds may be left out.", "A shallow level's depth isn't the hybrid's own, since the model takes its mass and permittivity from the study in r²SCAN.", "The remaining notes are on the crystal's structure and ground state.", "r²SCAN puts Cu's and Ag's filled d levels too high, so such a compound's gap is typically 0.6 to 1.1 eV too narrow, and can close."], "caution": "Some of these results are doubtful; see the notes after them.", "values": {"host_band_gap_eV": 1.77, "stable_charges": [1, 0], "transition_levels": [{"charges": "+1/0", "above_valence_band_eV": 1.74, "below_conduction_band_eV": 0.03, "kind": "shallow donor"}]}, "structure": {"cell": {"a": 3.894, "b": 13.446, "c": 9.804}, "sites": [["Ba", "4c", 0, 0.256, 0.25], ["Cu", "4c", 0, 0.5329, 0.25], ["Sc", "4a", 0, 0, 0], ["S", "4c", 0, 0.9375, 0.25], ["S", "8f", 0, 0.3732, 0.5544]], "relaxed_in": "r²SCAN", "starting_structure": "a calculated one from the Materials Project"}, "ground_state": {"method": "r²SCAN", "program": "our DFT code", "energy_above_hull_meV_per_atom": 0, "magnetic_order": "none"}, "notes_on_the_results": {"notes": ["VASP then ran HSE06 on two of the defect's structures and on the perfect cell, with the atoms held. Those are the states that were stable in r²SCAN or might become so, with any other spin that lay lowest in PBEsol but that neither of the two could hold, and the hybrid hasn't tested any other charge. The valence-band top is the perfect cell's highest level, moved by r²SCAN's step from its k-point to the true top, and the gap of 1.8 eV is HSE06's by our DFT code.", "As the Fermi level rises through the gap, the defect's charge goes from +1 to 0. (+1/0) is shallow: no deeper state of its electron was found, and a hydrogen-like model with a calculated band mass of 0.7 free-electron masses binds it by roughly 0.032 eV. No negative state was found to be stable in the gap.", "Counting from the valence-band top, the study from r²SCAN's energies, in the same gap, has (+1/0) shallow, about 0.032 eV from the conduction-band bottom by a hydrogen-like model.", "At a charge of +1, it has 8 S at 3.02 to 3.35 Å and 3 Cu at 3.50 to 3.69 Å, where Ba had 8 S at 3.12 to 3.38 Å and 3 Cu at 3.58 to 3.72 Å.", "In HSE06 some of the charge is in a band at a charge of 0, so that state is left out.", "Where La has a partly filled d or f shell, its levels are less sure, since its structures and spins come from semilocal functionals, and a hybrid too can misplace such a shell. At a charge of −1 the extra electrons spread widely from each of the search's usual starting structures that settled in PBEsol, whose conduction band lies too low. So four distorted starting structures were relaxed again at a k-point where that band lies 0.35 eV higher. None gave a settled structure with those electrons localised in the gap. A DX centre isn't ruled out.", "These further numbers aren't settled. A state at a charge of 0 isn't counted, since some of the charge is in a band. If it is counted, then by HSE06's own states, at +1 and 0, (+1/0) lies 0.07 eV inside the conduction band. The energy of so spread an electron depends on the cell. At its one k-point, the perfect crystal's lowest empty level lies 0.35 eV above the conduction-band bottom, and the electron gains up to 0.10 eV by exchange with itself."]}, "run_times": {"this_property": ["Our DFT code, r²SCAN single point (12 atoms, 48 k-points): 8 s on 4 vCPUs (AMD EPYC).", "Our DFT code, HSE06 single point with band energies (12 atoms, 81 k-points, bands at 1 k-point): 2.0 min on 16 vCPUs (AMD EPYC).", "Our DFT code, r²SCAN single point with band energies (12 atoms, 96 k-points, bands at 4 k-points): 14 s on 4 vCPUs (AMD EPYC).", "Our DFT code, r²SCAN DFPT Γ-point phonons, permittivity and Born charges with their ground state (12 atoms, 96 k-points, further k-points of its own for the field's response): 51 s on 16 vCPUs (AMD EPYC).", "pydefect, finite-size charge corrections, 10 runs: 2 to 3 s each on 4 vCPUs, summing to 21 s.", "Its runs, timed or not, include those on the perfect crystal, and the semilocal search for the defect's structures."]}}